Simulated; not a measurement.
{"formula": "TaNb5Pt2", "space_group": "P-4m2", "property": "orbital make-up of the electronic states", "method": {"name": "r²SCAN, with Löwdin's projections of the states", "program": "our DFT code", "known_error": "In our tests on 61 crystals, our DFT code and VASP agreed within 0.05 eV on a centre and 1 point on a share nine times in ten, but another choice of orbitals often changes a share by 10 to 60% of itself, and typically moves a centre by 0.1 eV, or by 0.3 for an early metal's d and 0.7 for a metal's p."}, "notes": ["Our DFT code projects the states on free atoms' orbitals, made orthogonal by Löwdin's method, and our own script averages over energy, so counts and shares are approximate.", "A shell's centre is the mean energy of the middle 80% of its filled states, over all its element's atoms, and its marks are the means around their 10% and 90% points. Its count includes its share of the bonds, so a formally empty shell has one too.", "Energies are from the Fermi level, and states are counted down to −12 eV, or −17 for Ta 5d and Nb 4d. A shell may have gaps between its marks, so its centre is a mean and needn't be a level. Weight in a distant band can pull a mark far out, and the centre too.", "Densities of states are of both spins, and are converged to about 5%, except beside narrow peaks and in dips. Those at the Fermi level are averaged over about 0.1 eV, so beside a steep edge they take in its tail.", "The rest of the states lies in shells that aren't named, such as most elements' outer s, or in no orbital, as between the atoms. Most metals' empty p shells aren't projected on, so their neighbours' counts and shares take in part of that weight.", "These states are calculated without spin–orbit coupling, which would split Pt 5d and Ta 5d."], "values": {"filled_shells": {"Ta 5d": {"electrons_per_atom": 3.9, "centre_eV": -2.55, "lower_mark_eV": -5.3, "upper_mark_eV": -0.8}, "Nb 4d": {"electrons_per_atom": 4.2, "centre_eV": -2.41, "lower_mark_eV": -5.2, "upper_mark_eV": -0.6}, "Pt 5d": {"electrons_per_atom": 8.7, "centre_eV": -4.49, "lower_mark_eV": -5.3, "upper_mark_eV": -2.3}}, "states_at_the_fermi_level_per_eV_per_atom": 1.21, "mean_states_per_eV_per_atom_in_ranges_from_the_fermi_level": {"−1.5 to 0 eV": 0.78, "−0.3 to 0 eV": 0.74, "0 to 0.3 eV": 1.42, "0 to 1.5 eV": 0.86}, "shares_at_the_fermi_level_percent": {"Nb 4d": 70, "Pt 5d": 13, "Ta 5d": 9, "the rest": 7}, "states_at_the_fermi_level_per_eV_per_atom_of_its_element": {"Ta 5d": 0.91, "Nb 4d": 1.36, "Pt 5d": 0.62}}, "structure": {"cell": {"a": 5.158, "c": 5.194}, "sites": [["Ta", "1a", 0, 0, 0], ["Nb", "1d", 0, 0, 0.5], ["Nb", "4k", 0.2491, 0.5, 0.2546], ["Pt", "2g", 0, 0.5, 0.7597]], "relaxed_in": "r²SCAN", "starting_structure": "a calculated one from the Open Quantum Materials Database"}, "ground_state": {"method": "r²SCAN", "program": "our DFT code", "energy_above_hull_meV_per_atom": 0, "magnetic_order": "none"}, "notes_on_the_results": {"notes": ["Within 1.5 eV of the Fermi level the density of states, per eV and atom and averaged over about 0.1 eV, is highest (1.53) at +0.10 eV. It stays above half of that from −0.13 to +0.83 eV. Within 1.5 eV of the Fermi level it is lowest (0.36) at +1.30 eV."]}, "run_times": {"this_property": ["Our DFT code, r²SCAN single point with density of states (8 atoms, 7×7×7 k-mesh, 13×13×13 k-mesh for the density of states): 22 s on 16 vCPUs (AMD EPYC)."]}}